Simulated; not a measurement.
{"formula": "TiMnRh4Zn2", "space_group": "P4/mmm", "property": "orbital make-up of the electronic states", "method": {"name": "r²SCAN, with Löwdin's projections of the states", "program": "our DFT code", "known_error": "In our tests on 61 crystals, our DFT code and VASP agreed within 0.05 eV on a centre and 1 point on a share nine times in ten, but another choice of orbitals often changes a share by 10 to 60% of itself, and typically moves a centre by 0.1 eV, or by 0.3 for an early metal's d and 0.7 for a metal's p."}, "notes": ["Our DFT code projects the states on free atoms' orbitals, made orthogonal by Löwdin's method, and our own script averages over energy, so counts and shares are approximate.", "A shell's centre is the mean energy of the middle 80% of its filled states, over all its element's atoms, and its marks are the means around their 10% and 90% points. Its count includes its share of the bonds, so a formally empty shell has one too.", "In our tests against measurement (in arXiv:1505.05245 and arXiv:2007.11150), r²SCAN put the d states of Zn and Cd 1.6 to 3.2 eV too high.", "Energies are from the Fermi level, and states are counted down to −12 eV, or −17 for Ti 3d and Zn 3d. A shell may have gaps between its marks, so its centre is a mean and needn't be a level. Weight in a distant band can pull a mark far out, and the centre too.", "Densities of states are of both spins, and are converged to about 5%, except beside narrow peaks and in dips. Those at the Fermi level are averaged over about 0.1 eV, so beside a steep edge they take in its tail.", "The rest of the states lies in shells that aren't named, such as most elements' outer s, or in no orbital, as between the atoms. Most metals' empty p shells aren't projected on, so their neighbours' counts and shares take in part of that weight.", "The remaining notes are on the crystal's structure and ground state.", "r²SCAN can give a metal moments that are too large, or that the real one lacks, and can choose the wrong order."], "structure": {"cell": {"a": 4.259, "c": 6.032}, "sites": [["Ti", "1a", 0, 0, 0], ["Mn", "1d", 0.5, 0.5, 0.5], ["Rh", "4i", 0, 0.5, 0.2497], ["Zn", "1b", 0, 0, 0.5], ["Zn", "1c", 0.5, 0.5, 0]], "relaxed_in": "r²SCAN", "starting_structure": "a calculated one from the Open Quantum Materials Database"}, "values": {"filled_shells": {"Ti 3d": {"electrons_per_atom": 2.8, "centre_eV": -2.62, "lower_mark_eV": -5.0, "upper_mark_eV": -0.6}, "Mn 3d": {"electrons_per_atom": 5.5, "centre_eV": -2.78, "lower_mark_eV": -4.5, "upper_mark_eV": -0.9}, "Rh 4d": {"electrons_per_atom": 8.5, "centre_eV": -2.57, "lower_mark_eV": -4.7, "upper_mark_eV": -1.0}, "Zn 3d": {"electrons_per_atom": 10.0, "centre_eV": -6.91, "lower_mark_eV": -7.0, "upper_mark_eV": -6.1}}, "states_at_the_fermi_level_per_eV_per_atom": 0.46, "mean_states_per_eV_per_atom_in_ranges_from_the_fermi_level": {"−1.5 to 0 eV": 0.91, "−0.3 to 0 eV": 0.47, "0 to 0.3 eV": 0.36, "0 to 1.5 eV": 0.44}, "shares_at_the_fermi_level_percent": {"Rh 4d": 64, "Mn 3d": 11, "Ti 3d": 8, "Zn 3d": 1, "the rest": 17}, "states_at_the_fermi_level_per_eV_per_atom_of_its_element": {"Ti 3d": 0.31, "Mn 3d": 0.4, "Rh 4d": 0.59, "Zn 3d": 0.01}}, "ground_state": {"method": "r²SCAN", "program": "our DFT code", "energy_above_hull_meV_per_atom": 0, "magnetic_order": "antiferromagnetic"}, "notes_on_the_results": {"notes": ["Within 1.5 eV of the Fermi level the density of states, per eV and atom and averaged over about 0.1 eV, is highest (1.42) at the lower end of that range. Within 1.5 eV of the Fermi level it is lowest (0.21) at +0.55 eV."]}, "run_times": {"this_property": ["Our DFT code, r²SCAN single point with density of states (16 atoms, 200 k-points, 1,600-point k-mesh for the density of states, spin-polarised): 71 s on 16 vCPUs (AMD EPYC)."]}}